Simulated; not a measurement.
{"formula": "Li2EuGeSe2S2", "space_group": "C2", "property": "relaxed structure and formation energy", "method": {"name": "r²SCAN", "program": "dft", "known_error": "On compounds other than oxides and halides in our tests, it missed measured formation enthalpies by 0.06 eV per atom and volumes by 1.6% on average. Its competing phases and elements may have used any of our builds. Put on one zero, their energies agreed within 0.13 meV per atom in nine of ten, but about one magnetic run in fifty ended in another state."}, "notes": ["A learned potential took the relaxation's first steps, and DFT finished it. No distortion of lower symmetry was looked for, except any that an order of spins or orbitals brings, so the crystal may be unstable against one.", "The hull is built from a list of measured and predicted phases of these elements, in the same method. Most of those were relaxed by a learned potential and then loosely by DFT, which in a few left the potential's cell as it was.", "Our list of phases has no other structure of this formula, so none was compared.", "r²SCAN can make the volume of a compound of divalent Eu 5% too small.", "Its gap is called direct or indirect in the zone of the magnetic cell, which is twice as large as the crystal's primitive cell and folds its bands. r²SCAN puts europium's filled 4f states too high, so the real gap may be much wider than r²SCAN's.", "r²SCAN can choose the wrong magnetic order, or give one to a crystal that really has none."], "structure": {"cell": {"a": 10.272, "b": 6.707, "c": 6.708, "beta": 129.86}, "sites": [["Li", "4c", 0.2496, 0, 0.2658], ["Eu", "2a", 0, 0.4934, 0], ["Ge", "2b", 0, 0.0146, 0.5], ["Se", "4c", 0.1652, 0.8045, 0.8659], ["S", "4c", 0.164, 0.2023, 0.4675]], "relaxed_in": "r²SCAN", "before_relaxation": {"source": "a calculated one from the Open Quantum Materials Database", "space_group": "C2", "cell": {"a": 10.21, "b": 6.718, "c": 6.721, "beta": 130.55}, "sites": [["Li", "4c", 0.2493, 0, 0.2651], ["Eu", "2a", 0, 0.4945, 0], ["Ge", "2b", 0, 0.0162, 0.5], ["Se", "4c", 0.1687, 0.8026, 0.8704], ["S", "4c", 0.1664, 0.2038, 0.4678]]}}, "values": {"formation_energy_eV_per_atom": -1.343, "energy_above_hull_meV_per_atom": 5, "cohesive_energy_eV_per_atom": 3.87, "band_gap_eV": 0.29, "gap_is_direct": false, "least_direct_gap_eV": 0.32, "density_g_per_cm3": 4.31, "volume_Å3_per_atom": 22.17, "magnetic_order": "antiferromagnetic", "kind_of_order_is_decided_in_this_method": true, "net_moment_μB_per_formula_unit": 0.0, "dimensions_of_bonding": 3, "is_polar": true, "nearest_neighbours_Å": {"Ge–S": 2.22, "Ge–Se": 2.36, "Li–S": 2.44, "Eu–S": 3.12}, "neighbours": {"Li": "2 S at 2.44 Å and 2 Se at 2.59 Å [LiS₂Se₂, with angles of 90 to 149°]", "Eu": "4 S (2 at 3.12 and 2 at 3.29 Å) and 4 Se (2 at 3.16 and 2 at 3.21 Å) [EuS₄Se₄ triangular dodecahedron]", "Ge": "2 S at 2.22 Å and 2 Se at 2.36 Å [GeS₂Se₂ tetrahedron]", "Se": "1 Ge at 2.36 Å, 2 Li at 2.59 Å and 2 Eu at 3.16 and 3.21 Å", "S": "1 Ge at 2.22 Å, 2 Li at 2.44 Å and 2 Eu at 3.12 and 3.29 Å"}, "shortest_distances_of_other_pairs_Å": {"Li–Ge": 3.77, "Li–Eu": 3.83, "Li–Li": 3.95, "Eu–Ge": 3.95}, "lowest_mixture_of_other_formulas": [{"formula": "Li2EuGeS4", "space_group": "I-42m", "share_of_atoms": 0.5, "formation_energy_eV_per_atom": -1.415, "structure_is_from": "the Materials Project"}, {"formula": "Li2EuGeSe4", "space_group": "I-42m", "share_of_atoms": 0.5, "formation_energy_eV_per_atom": -1.282, "structure_is_from": "OQMD"}], "energy_above_that_mixture_meV_per_atom": 5}, "notes_on_the_results": {"notes": ["Through its 2 Se and 2 S, Li shares edges with 4 Eu, and corners with 4 Li (Li–S/Se–Li 140 to 142°) and 4 Ge. Through its 4 Se and 4 S, Eu shares edges with 8 Li and 2 Ge, and corners with 8 Eu and 4 Ge. Through its 2 Se and 2 S, Ge shares edges with 2 Eu, and corners with 8 Li and 4 Eu.", "The formation energy is relative to bcc Li, distorted bcc Eu (antiferromagnetic in r²SCAN), diamond Ge, trigonal Se and orthorhombic S₈."]}, "run_times": {"relaxation_and_ground_state": ["The learned potential PET-OMat, first guess at the structure, which DFT may not use (8 atoms): 7 s on 4 vCPUs (Intel Xeon).", "r²SCAN single point, 6 runs (spin-polarised): from 22 s (8 atoms, 4×4×4 k-mesh, light settings) to 31 s (16 atoms, 36 k-points, light settings) on 4 vCPUs (Intel Xeon), summing to 2.7 min.", "r²SCAN single point, 4 runs (spin-polarised): from 5 s (16 atoms, 32 k-points, light settings) to 17 s (8 atoms, 6×6×6 k-mesh) on 16 vCPUs, summing to 39 s.", "r²SCAN relaxation (8 atoms, 108 k-points, spin-polarised, 6 steps): 10 s on 16 vCPUs (AMD EPYC).", "r²SCAN single point with band energies, 2 runs (16 atoms, 108 k-points, spin-polarised): 11 s (bands at 13 k-points) and 32 s (bands at 117 k-points) on 16 vCPUs (AMD EPYC).", "Together these used 36 vCPU-minutes."]}}